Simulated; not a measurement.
{"formula": "SrAgSeBr", "space_group": "R-3m", "property": "electric field gradients and quadrupole couplings", "method": {"name": "r²SCAN+rVV10", "program": "dft", "known_error": "In our tests on 74 crystals, 83 quadrupole couplings of various elements lay typically 10% from the measured ones, and within 25% four times in five, though small ones can be far off."}, "notes": ["The gradients are for atoms at rest. Vzz is the tensor's principal value of largest size. A coupling is the size of eQVzz/h, for the isotope's tabulated quadrupole moment Q (Stone, IAEA, INDC(NDS)-0833, 2021).", "The remaining notes are on the crystal's structure and ground state.", "r²SCAN+rVV10 puts Cu's and Ag's filled d levels too high, so such a compound's gap is typically 0.6 to 1.1 eV too narrow, and can close."], "values": {"sites": {"Ag": {"Vzz_1e21_V_per_m2": -0.74, "asymmetry": 0.0}, "Sr": {"Vzz_1e21_V_per_m2": 1.41, "asymmetry": 0.0, "isotope": "87Sr", "quadrupole_coupling_size_MHz": 10.4, "highest_NQR_line_MHz": 1.73}, "Se": {"Vzz_1e21_V_per_m2": 1.23, "asymmetry": 0.0}, "Br": {"Vzz_1e21_V_per_m2": -1.52, "asymmetry": 0.0, "Vzz_axis": "along c", "isotope": "79Br", "quadrupole_coupling_size_MHz": 11.4, "highest_NQR_line_MHz": 5.68}}}, "structure": {"cell": {"a": 4.451, "c": 40.036}, "sites": [["Ag", "6c", 0, 0, 0.1881], ["Sr", "6c", 0, 0, 0.4102], ["Se", "6c", 0, 0, 0.12], ["Br", "6c", 0, 0, 0.2965]], "relaxed_in": "r²SCAN+rVV10", "starting_structure": "a calculated one from the Alexandria database"}, "ground_state": {"method": "r²SCAN+rVV10", "program": "dft", "energy_above_hull_meV_per_atom": 36, "magnetic_order": "none"}, "notes_on_the_results": {"notes": ["By Löwdin's projections, Br's p orbital along the axis of Vzz holds 1.81 electrons, and the two across it 1.80 each on average. These counts move charge from anions to cations, so they compare only between sites with like neighbours, and to about 0.03 electron. In our tests an imbalance of under 0.2 electron followed the gradient poorly."]}, "run_times": {"this_property": ["r²SCAN+rVV10 single point with electric field gradients (8 atoms, 196 k-points): 23 s on 4 vCPUs (Intel Xeon).", "r²SCAN+rVV10 single point (8 atoms, 196 k-points): 29 s on 4 vCPUs (Intel Xeon).", "Together these used 3.5 vCPU-minutes."]}}